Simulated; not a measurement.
{"formula": "Sr2CuAsP", "space_group": "Pmmn", "property": "relaxed structure and formation energy", "method": {"name": "r²SCAN+rVV10", "program": "dft"}, "notes": ["A learned potential took the relaxation's first steps, and DFT finished it. No distortion of lower symmetry was looked for, except any that an order of spins or orbitals brings, so the crystal may be unstable against one.", "The hull is built from a list of measured and predicted phases of these elements, in the same method. Most of those were relaxed by a learned potential and then loosely by DFT, which in a few left the potential's cell as it was.", "In our tests the cohesive energies of 22 transition metals missed by 0.4 eV per atom on average, and a compound carries its elements' errors in proportion.", "The states at the Fermi level are averaged over about 0.1 eV.", "Our list of phases has no other structure of this formula, so none was compared."], "values": {"formation_energy_eV_per_atom": -1.028, "energy_above_hull_meV_per_atom": 69, "cohesive_energy_eV_per_atom": 3.95, "band_gap_eV": 0.0, "states_at_fermi_level_per_eV_per_atom": 0.3, "unenhanced_sommerfeld_coefficient_mJ_per_K2_per_mol_of_atoms": 0.71, "density_g_per_cm3": 4.58, "volume_Å3_per_atom": 25.02, "magnetic_order": "none", "dimensions_of_bonding": 3, "is_polar": false, "nearest_neighbours_Å": {"Cu–P": 2.28, "Cu–As": 2.35, "Sr–P": 3.17}, "neighbours": {"Sr": "3 P (2 at 3.17 and 1 at 3.21 Å) and 3 As at 3.20 Å [SrP₃As₃ octahedron, angles 77 to 101°]", "Cu": "2 P at 2.28 Å and 1 As at 2.35 Å [CuP₂As trigonal plane]", "As": "1 Cu at 2.35 Å and 6 Sr at 3.20 Å", "P": "2 Cu at 2.28 Å (123° apart) and 6 Sr (4 at 3.17 and 2 at 3.21 Å)"}, "shortest_distances_of_other_pairs_Å": {"Sr–Cu": 3.23, "Sr–Sr": 3.86}, "lowest_mixture_of_other_formulas": [{"formula": "SrCuP", "space_group": "P6_3/mmc", "share_of_atoms": 0.6, "formation_energy_eV_per_atom": -0.964, "structure_is_from": "the Materials Project"}, {"formula": "SrAs", "space_group": "P-62m", "share_of_atoms": 0.4, "formation_energy_eV_per_atom": -1.297, "structure_is_from": "the Materials Project"}], "energy_above_that_mixture_meV_per_atom": 69}, "structure": {"origin_choice": 2, "cell": {"a": 4.006, "b": 8.297, "c": 7.528}, "sites": [["Sr", "4e", 0.25, 0.0175, 0.245], ["Cu", "2a", 0.25, 0.25, 0.5933], ["As", "2a", 0.25, 0.25, 0.9057], ["P", "2b", 0.25, 0.75, 0.5525]], "relaxed_in": "r²SCAN+rVV10", "before_relaxation": {"source": "a calculated one from the Alexandria database", "space_group": "Pmmn", "origin_choice": 2, "cell": {"a": 4.026, "b": 8.387, "c": 7.613}, "sites": [["Sr", "4e", 0.25, 0.0178, 0.2472], ["Cu", "2a", 0.25, 0.25, 0.5945], ["As", "2a", 0.25, 0.25, 0.9075], ["P", "2b", 0.25, 0.75, 0.554]]}}, "notes_on_the_results": {"notes": ["Through its 3 As and 3 P, Sr shares faces with 2 Sr, edges with 6 Sr and 3 Cu, and corners with 12 Sr (Sr–P/As–Sr 123 to 140°) and 3 Cu. Through its 1 As and 2 P, Cu shares edges with 6 Sr, and corners with 6 Sr and 2 Cu (Cu–P–Cu 123°).", "The formation energy is relative to fcc Sr (ferromagnetic in r²SCAN+rVV10, unlike the real metal; the moments lower that metal by about 8 meV per Sr atom), fcc Cu, grey As and black P (measured enthalpies usually start from red P or else from white P, which lies higher).", "No lower state came from starting with parallel or opposed spins."], "on_the_method": {"known_error": "On compounds with a large volume per atom in our tests, it missed measured formation enthalpies by 0.06 eV per atom and volumes by 1.7% on average. Its competing phases and elements may have used any of our builds. Put on one zero, their energies agreed within 0.13 meV per atom in nine of ten, but about one magnetic run in fifty ended in another state."}}, "run_times": {"relaxation_and_ground_state": ["The learned potential PET-MAD, first guess at the structure, which DFT may not use (10 atoms): 14 s on 4 vCPUs (AMD EPYC).", "r²SCAN+rVV10 single point, 2 runs (10 atoms): 9 s (144 k-points, light settings) and 16 s (32 k-points, spin-polarised) on 4 vCPUs (AMD EPYC).", "r²SCAN+rVV10 single point, 8 runs: from 9 s (10 atoms, 144 k-points, spin-polarised, light settings) to 21 s (20 atoms, 72 k-points, spin-polarised, light settings) on 16 vCPUs (AMD EPYC), summing to 1.9 min.", "r²SCAN+rVV10 relaxation (10 atoms, 160 k-points, 5 steps): 11 s on 16 vCPUs (AMD EPYC).", "r²SCAN+rVV10 single point with band energies (10 atoms, 200 k-points, bands at 158 k-points): 12 s on 16 vCPUs (AMD EPYC).", "Together these used 38 vCPU-minutes."]}}